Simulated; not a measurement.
{"material": "amorphous Si₀.₆Sn₀.₄O₂ on GaN", "family": "amorphous insulators on GaN and silicon carbide", "design": {"channel": "GaN", "host": "Si", "guest": "Sn", "share": 0.4, "nitrogen": 0}, "what": "one periodic stack of amorphous Si₀.₆Sn₀.₄O₂ and GaN(0001), with two interfaces", "formula": "Ga120Sn16H18N120O89Si24", "method": "Quenched from the melt with the learned potential PET-MAD, and partly relaxed in r²SCAN with the channel's inner planes held. The barriers use this stack's line-up, HSE06 edges for the channel, and dielectric-dependent PBE0 edges for the vibrating glass. The channel is two mirrored halves, whose backs are capped with hydrogen and face each other across a gap.", "check_against_measurements": {"summary": "Barriers for holes were compared with 18 photoemission values from three groups, mostly of simple oxides on GaN. A change of insulator within one group's values was 0.63 eV off, against 1.03 eV for predicting no change, but among the metal oxides alone it was hardly better than predicting no change. Barriers for electrons failed the same check (1.6 eV off, no better than no change), and oxynitrides, the interface's own dipole and the other properties are unchecked.", "properties": {"barrier for holes": {"bar": "missed, with an error in a change of 0.63 eV, where 0.5 was allowed and predicting no change gives 1.03", "least_change_taken_as_resolved": "0.65 eV"}}, "failed": {"barrier for electrons": "an error in a change of 1.63 eV, against a bar of 0.50 and 1.60 for predicting no change"}}, "known_limit": "Against 12 measured cases on GaN and SiC, ten of this method's conduction edges were within about 0.8 eV, as often high as low. MgO's was about 3 eV too low, and that of an oxide of Al and Ti 1.5 eV too high. So a change in the barrier for electrons between insulators was no better than predicting none.", "caveats": ["By our own rule, a cell is partly crystallised if its cations' strongest Bragg peak is over half a perfect crystal's. Glassy ones have 0.15 to 0.4 of it, and some lie between.", "The hybrid's gaps of these glasses can miss those of real films by about 2 eV either way. Silica's is 9.9 eV against a measured 8.9 (Afanas'ev and Stesmans, 2000), and MgO's barriers on GaN are 2.3 eV for holes and 0.1 for electrons, against a measured 1.2 and 2.8 (Supardan and colleagues, 2019)."], "against_photoemission": "This very pair wasn't compared. In the check's SiO₂ on GaN, the barrier for holes is within 0.1 eV of the median of 2 series of measurements (whose values span 1.2 eV). This design may miss by another amount.", "quench_ps": 13.8, "partly_crystallised": false, "strongest_bragg_peak_of_the_cations": 0.302, "barriers_ev": {"electrons": 1.127, "holes": 1.78}, "r2scan_gap_at_one_k_point_ev": 2.264, "largest_force_left_ev_angstrom": 0.028, "structure_from_learned_potential": {"lattice_angstrom": [[9.567, 5.524, 0.0], [-9.567, 5.524, 0.0], [0.0, 0.0, 48.773]], "sites_fractional": [["Ga", 0.0047, 0.504, 0.5773], ["Ga", 0.1658, 0.8388, 0.5763], ["Ga", 0.0001, 0.9992, 0.5741], ["Ga", 0.1663, 0.3345, 0.574], ["Ga", 0.3334, 0.6708, 0.5748], ["Ga", 0.3342, 0.1641, 0.5764], ["Ga", 0.4949, 0.4966, 0.573], ["Ga", 0.6659, 0.833, 0.5744], ["Ga", 0.5019, 0.0016, 0.5743], ["Ga", 0.668, 0.3367, 0.5767], ["Ga", 0.8339, 0.6652, 0.5751], ["Ga", 0.8334, 0.1673, 0.5731], ["N", 0.1679, 0.6734, 0.5626], ["N", 0.3349, 0.0014, 0.562], ["N", 0.1708, 0.1687, 0.5623], ["N", 0.3296, 0.5013, 0.5613], ["N", 0.5006, 0.834, 0.5613], ["N", 0.4982, 0.3306, 0.5622], ["N", 0.6649, 0.665, 0.5623], ["N", 0.8316, 0.9988, 0.5613], ["N", 0.6691, 0.1712, 0.5621], ["N", 0.8365, 0.4997, 0.5626], ["N", 0.998, 0.8333, 0.5617], ["N", 0.9997, 0.3347, 0.5618], ["Ga", 0.1665, 0.6678, 0.5226], ["Ga", 0.3332, 0.0001, 0.5223], ["Ga", 0.168, 0.1671, 0.5222], ["Ga", 0.3325, 0.5003, 0.5216], ["Ga", 0.4998, 0.8332, 0.5218], ["Ga", 0.4997, 0.332, 0.5222], ["Ga", 0.6671, 0.6668, 0.5221], ["Ga", 0.833, 0.9996, 0.5216], ["Ga", 0.6669, 0.1677, 0.5221], ["Ga", 0.834, 0.4995, 0.5227], ["Ga", 0.0, 0.8331, 0.5221], ["Ga", 1.0, 0.3343, 0.522], ["N", 0.0, 0.5, 0.5089], ["N", 0.1667, 0.8333, 0.5089], ["N", 0.0, 0.0, 0.5089], ["N", 0.1667, 0.3333, 0.5089], ["N", 0.3333, 0.6667, 0.5089], ["N", 0.3333, 0.1667, 0.5089], ["N", 0.5, 0.5, 0.5089], ["N", 0.6667, 0.8333, 0.5089], ["N", 0.5, 0.0, 0.5089], ["N", 0.6667, 0.3333, 0.5089], ["N", 0.8333, 0.6667, 0.5089], ["N", 0.8333, 0.1667, 0.5089], ["Ga", 0.0, 0.5, 0.4688], ["Ga", 0.1667, 0.8333, 0.4688], ["Ga", 0.0, 0.0, 0.4688], ["Ga", 0.1667, 0.3333, 0.4688], ["Ga", 0.3333, 0.6667, 0.4688], ["Ga", 0.3333, 0.1667, 0.4688], ["Ga", 0.5, 0.5, 0.4688], ["Ga", 0.6667, 0.8333, 0.4688], ["Ga", 0.5, 0.0, 0.4688], ["Ga", 0.6667, 0.3333, 0.4688], ["Ga", 0.8333, 0.6667, 0.4688], ["Ga", 0.8333, 0.1667, 0.4688], ["N", 0.1667, 0.6667, 0.4556], ["N", 0.3333, 1.0, 0.4556], ["N", 0.1667, 0.1667, 0.4556], ["N", 0.3333, 0.5, 0.4556], ["N", 0.5, 0.8333, 0.4556], ["N", 0.5, 0.3333, 0.4556], ["N", 0.6667, 0.6667, 0.4556], ["N", 0.8333, 1.0, 0.4556], ["N", 0.6667, 0.1667, 0.4556], ["N", 0.8333, 0.5, 0.4556], ["N", 0.0, 0.8333, 0.4556], ["N", 1.0, 0.3333, 0.4556], ["Ga", 0.1667, 0.6667, 0.4155], ["Ga", 0.3333, 1.0, 0.4155], ["Ga", 0.1667, 0.1667, 0.4155], ["Ga", 0.3333, 0.5, 0.4155], ["Ga", 0.5, 0.8333, 0.4155], ["Ga", 0.5, 0.3333, 0.4155], ["Ga", 0.6667, 0.6667, 0.4155], ["Ga", 0.8333, 1.0, 0.4155], ["Ga", 0.6667, 0.1667, 0.4155], ["Ga", 0.8333, 0.5, 0.4155], ["Ga", 0.0, 0.8333, 0.4155], ["Ga", 1.0, 0.3333, 0.4155], ["N", 0.0, 0.5, 0.4024], ["N", 0.1667, 0.8333, 0.4024], ["N", 0.0, 0.0, 0.4024], ["N", 0.1667, 0.3333, 0.4024], ["N", 0.3333, 0.6667, 0.4024], ["N", 0.3333, 0.1667, 0.4024], ["N", 0.5, 0.5, 0.4024], ["N", 0.6667, 0.8333, 0.4024], ["N", 0.5, 0.0, 0.4024], ["N", 0.6667, 0.3333, 0.4024], ["N", 0.8333, 0.6667, 0.4024], ["N", 0.8333, 0.1667, 0.4024], ["Ga", 0.0, 0.5, 0.3623], ["Ga", 0.1667, 0.8333, 0.3623], ["Ga", 0.0, 0.0, 0.3623], ["Ga", 0.1667, 0.3333, 0.3623], ["Ga", 0.3333, 0.6667, 0.3623], ["Ga", 0.3333, 0.1667, 0.3623], ["Ga", 0.5, 0.5, 0.3623], ["Ga", 0.6667, 0.8333, 0.3623], ["Ga", 0.5, 0.0, 0.3623], ["Ga", 0.6667, 0.3333, 0.3623], ["Ga", 0.8333, 0.6667, 0.3623], ["Ga", 0.8333, 0.1667, 0.3623], ["N", 0.1667, 0.6667, 0.3491], ["N", 0.3333, 1.0, 0.3491], ["N", 0.1667, 0.1667, 0.3491], ["N", 0.3333, 0.5, 0.3491], ["N", 0.5, 0.8333, 0.3491], ["N", 0.5, 0.3333, 0.3491], ["N", 0.6667, 0.6667, 0.3491], ["N", 0.8333, 1.0, 0.3491], ["N", 0.6667, 0.1667, 0.3491], ["N", 0.8333, 0.5, 0.3491], ["N", 0.0, 0.8333, 0.3491], ["N", 1.0, 0.3333, 0.3491], ["H", 0.3333, 1.0, 0.3282], ["H", 0.1667, 0.1667, 0.3282], ["H", 0.3333, 0.5, 0.3282], ["H", 0.5, 0.8333, 0.3282], ["H", 0.6667, 0.6667, 0.3282], ["H", 0.6667, 0.1667, 0.3282], ["H", 0.8333, 0.5, 0.3282], ["H", 0.0, 0.8333, 0.3282], ["H", 1.0, 0.3333, 0.3282], ["Ga", 0.9995, 0.5026, 0.0067], ["Ga", 0.1673, 0.84, 0.0002], ["Ga", 0.9965, 0.9984, 0.0024], ["Ga", 0.1655, 0.3344, 0.0026], ["Ga", 0.3349, 0.6643, 0.9997], ["Ga", 0.3319, 0.1678, 0.9999], ["Ga", 0.498, 0.4989, 0.9998], ["Ga", 0.6676, 0.8373, 0.9996], ["Ga", 0.4972, 0.0006, 0.9996], ["Ga", 0.6634, 0.3367, 0.9978], ["Ga", 0.8348, 0.6662, 0.9971], ["Ga", 0.8313, 0.1676, 0.0012], ["N", 0.1686, 0.6702, 0.0124], ["N", 0.3338, 0.0039, 0.0137], ["N", 0.1623, 0.1645, 0.0141], ["N", 0.3335, 0.5018, 0.0147], ["N", 0.4999, 0.8334, 0.0128], ["N", 0.4993, 0.3336, 0.0135], ["N", 0.668, 0.6684, 0.0109], ["N", 0.8306, 0.9999, 0.0145], ["N", 0.6653, 0.1709, 0.0121], ["N", 0.8321, 0.5011, 0.0132], ["N", 0.9957, 0.8303, 0.0134], ["N", 0.9985, 0.3355, 0.0141], ["Ga", 0.1691, 0.669, 0.0536], ["Ga", 0.3341, 0.0014, 0.0532], ["Ga", 0.1668, 0.166, 0.0537], ["Ga", 0.3344, 0.5009, 0.0537], ["Ga", 0.5005, 0.8337, 0.0528], ["Ga", 0.4999, 0.3332, 0.0529], ["Ga", 0.667, 0.667, 0.0521], ["Ga", 0.8326, 0.9993, 0.0538], ["Ga", 0.6659, 0.1677, 0.0525], ["Ga", 0.8309, 0.5, 0.0535], ["Ga", 0.9989, 0.8321, 0.0531], ["Ga", 0.9999, 0.3322, 0.0544], ["N", 0.0, 0.5, 0.0664], ["N", 0.1667, 0.8333, 0.0664], ["N", 0.0, 0.0, 0.0664], ["N", 0.1667, 0.3333, 0.0664], ["N", 0.3333, 0.6667, 0.0664], ["N", 0.3333, 0.1667, 0.0664], ["N", 0.5, 0.5, 0.0664], ["N", 0.6667, 0.8333, 0.0664], ["N", 0.5, 0.0, 0.0664], ["N", 0.6667, 0.3333, 0.0664], ["N", 0.8333, 0.6667, 0.0664], ["N", 0.8333, 0.1667, 0.0664], ["Ga", 0.0, 0.5, 0.1065], ["Ga", 0.1667, 0.8333, 0.1065], ["Ga", 0.0, 0.0, 0.1065], ["Ga", 0.1667, 0.3333, 0.1065], ["Ga", 0.3333, 0.6667, 0.1065], ["Ga", 0.3333, 0.1667, 0.1065], ["Ga", 0.5, 0.5, 0.1065], ["Ga", 0.6667, 0.8333, 0.1065], ["Ga", 0.5, 0.0, 0.1065], ["Ga", 0.6667, 0.3333, 0.1065], ["Ga", 0.8333, 0.6667, 0.1065], ["Ga", 0.8333, 0.1667, 0.1065], ["N", 0.1667, 0.6667, 0.1196], ["N", 0.3333, 1.0, 0.1196], ["N", 0.1667, 0.1667, 0.1196], ["N", 0.3333, 0.5, 0.1196], ["N", 0.5, 0.8333, 0.1196], ["N", 0.5, 0.3333, 0.1196], ["N", 0.6667, 0.6667, 0.1196], ["N", 0.8333, 1.0, 0.1196], ["N", 0.6667, 0.1667, 0.1196], ["N", 0.8333, 0.5, 0.1196], ["N", 0.0, 0.8333, 0.1196], ["N", 1.0, 0.3333, 0.1196], ["Ga", 0.1667, 0.6667, 0.1598], ["Ga", 0.3333, 1.0, 0.1598], ["Ga", 0.1667, 0.1667, 0.1598], ["Ga", 0.3333, 0.5, 0.1598], ["Ga", 0.5, 0.8333, 0.1598], ["Ga", 0.5, 0.3333, 0.1598], ["Ga", 0.6667, 0.6667, 0.1598], ["Ga", 0.8333, 1.0, 0.1598], ["Ga", 0.6667, 0.1667, 0.1598], ["Ga", 0.8333, 0.5, 0.1598], ["Ga", 0.0, 0.8333, 0.1598], ["Ga", 1.0, 0.3333, 0.1598], ["N", 0.0, 0.5, 0.1729], ["N", 0.1667, 0.8333, 0.1729], ["N", 0.0, 0.0, 0.1729], ["N", 0.1667, 0.3333, 0.1729], ["N", 0.3333, 0.6667, 0.1729], ["N", 0.3333, 0.1667, 0.1729], ["N", 0.5, 0.5, 0.1729], ["N", 0.6667, 0.8333, 0.1729], ["N", 0.5, 0.0, 0.1729], ["N", 0.6667, 0.3333, 0.1729], ["N", 0.8333, 0.6667, 0.1729], ["N", 0.8333, 0.1667, 0.1729], ["Ga", 0.0, 0.5, 0.213], ["Ga", 0.1667, 0.8333, 0.213], ["Ga", 0.0, 0.0, 0.213], ["Ga", 0.1667, 0.3333, 0.213], ["Ga", 0.3333, 0.6667, 0.213], ["Ga", 0.3333, 0.1667, 0.213], ["Ga", 0.5, 0.5, 0.213], ["Ga", 0.6667, 0.8333, 0.213], ["Ga", 0.5, 0.0, 0.213], ["Ga", 0.6667, 0.3333, 0.213], ["Ga", 0.8333, 0.6667, 0.213], ["Ga", 0.8333, 0.1667, 0.213], ["N", 0.1667, 0.6667, 0.2261], ["N", 0.3333, 1.0, 0.2261], ["N", 0.1667, 0.1667, 0.2261], ["N", 0.3333, 0.5, 0.2261], ["N", 0.5, 0.8333, 0.2261], ["N", 0.5, 0.3333, 0.2261], ["N", 0.6667, 0.6667, 0.2261], ["N", 0.8333, 1.0, 0.2261], ["N", 0.6667, 0.1667, 0.2261], ["N", 0.8333, 0.5, 0.2261], ["N", 0.0, 0.8333, 0.2261], ["N", 1.0, 0.3333, 0.2261], ["H", 0.3333, 1.0, 0.247], ["H", 0.1667, 0.1667, 0.247], ["H", 0.3333, 0.5, 0.247], ["H", 0.5, 0.8333, 0.247], ["H", 0.6667, 0.6667, 0.247], ["H", 0.6667, 0.1667, 0.247], ["H", 0.8333, 0.5, 0.247], ["H", 0.0, 0.8333, 0.247], ["H", 1.0, 0.3333, 0.247], ["Si", 0.3223, 0.3384, 0.9538], ["Si", 0.3502, 0.2579, 0.766], ["O", 0.4959, 0.3936, 0.7783], ["O", 0.6533, 0.8337, 0.613], ["O", 0.8515, 0.6529, 0.9597], ["O", 0.9528, 0.9984, 0.6959], ["O", 0.5929, 0.6736, 0.8742], ["O", 0.6717, 0.4747, 0.7359], ["O", 0.8927, 0.0528, 0.9194], ["O", 0.7332, 0.8835, 0.8018], ["Si", 0.3495, 0.0972, 0.8144], ["Sn", 0.7007, 0.3169, 0.8006], ["O", 0.572, 0.8455, 0.66], ["Sn", 0.0835, 0.2031, 0.9077], ["O", 0.0027, 0.6882, 0.8324], ["O", 0.3445, 0.6605, 0.6125], ["Sn", 0.2635, 0.5402, 0.9258], ["O", 0.0605, 0.38, 0.918], ["O", 0.5135, 0.0121, 0.6112], ["O", 0.6143, 0.9807, 0.9111], ["O", 0.6704, 0.2635, 0.7089], ["Si", 0.7887, 0.8166, 0.7791], ["O", 0.0267, 0.7671, 0.9111], ["O", 0.8515, 0.917, 0.7528], ["O", 0.9, 0.7943, 0.6607], ["O", 0.6361, 0.5817, 0.6484], ["O", 0.7229, 0.2906, 0.762], ["Sn", 0.5065, 0.658, 0.6347], ["O", 0.7569, 0.6645, 0.8413], ["O", 0.9555, 0.9707, 0.964], ["O", 0.7125, 0.3971, 0.861], ["Si", 0.949, 0.7096, 0.6829], ["O", 0.8407, 0.6661, 0.6118], ["O", 0.1133, 0.7568, 0.6844], ["O", 0.9101, 0.477, 0.7263], ["O", 0.0378, 0.5181, 0.6137], ["O", 0.0065, 0.0371, 0.6105], ["Si", 0.454, 0.6787, 0.884], ["O", 0.1973, 0.2213, 0.6945], ["O", 0.4479, 0.5125, 0.7369], ["O", 0.2211, 0.8219, 0.8734], ["O", 0.237, 0.7098, 0.9203], ["Sn", 0.3569, 0.1914, 0.7001], ["O", 0.8817, 0.2173, 0.7055], ["O", 0.3163, 0.9371, 0.8145], ["O", 0.2913, 0.1256, 0.7858], ["O", 0.8446, 0.1485, 0.6128], ["Sn", 0.6679, 0.7938, 0.8376], ["O", 0.687, 0.8843, 0.9603], ["O", 0.4644, 0.4759, 0.9631], ["Si", 0.2954, 0.4686, 0.7508], ["O", 0.7977, 0.2706, 0.829], ["O", 0.1284, 0.318, 0.6129], ["O", 0.2712, 0.4036, 0.8194], ["Si", 0.7395, 0.2666, 0.8598], ["O", 0.8867, 0.7203, 0.7122], ["O", 0.2706, 0.127, 0.839], ["O", 0.3455, 0.1604, 0.6168], ["O", 0.6079, 0.1107, 0.8664], ["Sn", 0.6437, 0.5166, 0.8755], ["Si", 0.3286, 0.5651, 0.8109], ["Si", 0.8065, 0.6479, 0.6433], ["O", 0.6598, 0.3512, 0.6137], ["O", 0.3447, 0.5337, 0.6577], ["Si", 0.8653, 0.6612, 0.8171], ["O", 0.7067, 0.1535, 0.6619], ["O", 0.3011, 0.5457, 0.8827], ["O", 0.5165, 0.2009, 0.8157], ["Si", 0.6126, 0.9755, 0.878], ["O", 0.8778, 0.4558, 0.9301], ["O", 0.3125, 0.1945, 0.9634], ["Sn", 0.177, 0.508, 0.6368], ["O", 0.1917, 0.4828, 0.73], ["O", 0.4078, 0.2296, 0.7379], ["O", 0.187, 0.3499, 0.9657], ["O", 0.2897, 0.3624, 0.9217], ["O", 0.7837, 0.5177, 0.8006], ["O", 0.857, 0.5643, 0.6648], ["O", 0.2243, 0.6174, 0.8219], ["Si", 0.0738, 0.1012, 0.676], ["Si", 0.5377, 0.8501, 0.6931], ["O", 0.6244, 0.0047, 0.706], ["O", 0.6658, 0.6671, 0.7673], ["Sn", 0.2029, 0.769, 0.8351], ["Si", 0.7239, 0.1638, 0.6949], ["Si", 0.843, 0.0203, 0.9507], ["O", 0.485, 0.2881, 0.6706], ["O", 0.1585, 0.0438, 0.657], ["Si", 0.2788, 0.8755, 0.6846], ["O", 0.4813, 0.6608, 0.8239], ["O", 0.7329, 0.9602, 0.8614], ["Si", 0.9467, 0.4205, 0.9044], ["O", 0.0637, 0.4708, 0.6697], ["O", 0.457, 0.4742, 0.6104], ["Sn", 0.8081, 0.8438, 0.7157], ["O", 0.1023, 0.2355, 0.869], ["O", 0.3518, 0.6685, 0.9621], ["O", 0.4487, 0.3782, 0.8723], ["O", 0.2356, 0.3064, 0.7606], ["Sn", 0.5122, 0.3573, 0.6337], ["O", 0.6063, 0.7651, 0.7074], ["O", 0.1569, 0.077, 0.9153], ["O", 0.8996, 0.7866, 0.7956], ["Sn", 0.656, 0.0117, 0.6332], ["Si", 0.7691, 0.5071, 0.9411], ["Sn", 0.4947, 0.8537, 0.9407], ["Si", 0.9977, 0.165, 0.623], ["Sn", 0.0273, 0.415, 0.7073], ["O", 0.4758, 0.6921, 0.9179], ["Si", 0.2456, 0.0075, 0.6343], ["O", 0.8628, 0.1586, 0.9652], ["O", 0.3053, 0.9965, 0.7059], ["O", 0.3716, 0.8018, 0.6934], ["Sn", 0.2806, 0.3016, 0.8508], ["O", 0.3258, 0.568, 0.7774], ["O", 0.485, 0.9925, 0.9628], ["Si", 0.5748, 0.5138, 0.7545], ["O", 0.4718, 0.8218, 0.8703], ["O", 0.0035, 0.1671, 0.6557], ["O", 0.6963, 0.5328, 0.9145], ["O", 0.1629, 0.8915, 0.6116], ["Si", 0.1308, 0.7195, 0.8979], ["O", 0.3257, 0.9492, 0.6543], ["O", 0.1727, 0.8677, 0.9641], ["O", 0.0313, 0.5608, 0.8863], ["Si", 0.7451, 0.3787, 0.7337], ["O", 0.6682, 0.3834, 0.9621], ["O", 0.8495, 0.291, 0.8847], ["Sn", 0.0725, 0.913, 0.9382]]}, "structure_after_r2scan": {"lattice_angstrom": [[9.567, 5.524, 0.0], [-9.567, 5.524, 0.0], [0.0, 0.0, 48.773]], "sites_fractional": [["Ga", 0.0061, 0.5032, 0.5773], ["Ga", 0.1672, 0.8381, 0.5764], ["Ga", 0.001, 0.9986, 0.574], ["Ga", 0.1674, 0.3335, 0.574], ["Ga", 0.3347, 0.6702, 0.5751], ["Ga", 0.3352, 0.1633, 0.5765], ["Ga", 0.4961, 0.4957, 0.573], ["Ga", 0.6669, 0.832, 0.5744], ["Ga", 0.5033, 0.0008, 0.5746], ["Ga", 0.6693, 0.336, 0.5766], ["Ga", 0.835, 0.6644, 0.575], ["Ga", 0.8347, 0.1666, 0.5734], ["N", 0.1695, 0.6729, 0.5628], ["N", 0.3364, 0.0012, 0.5622], ["N", 0.1721, 0.1681, 0.5623], ["N", 0.3308, 0.5006, 0.5615], ["N", 0.5016, 0.8333, 0.5615], ["N", 0.4991, 0.3297, 0.5622], ["N", 0.6659, 0.6642, 0.5623], ["N", 0.8326, 0.9982, 0.5614], ["N", 0.6705, 0.1704, 0.5622], ["N", 0.8378, 0.499, 0.5627], ["N", 0.9994, 0.8328, 0.5618], ["N", 0.0009, 0.3337, 0.5619], ["Ga", 0.1668, 0.6678, 0.5227], ["Ga", 0.3334, 0.0001, 0.5223], ["Ga", 0.1683, 0.1672, 0.5222], ["Ga", 0.3326, 0.5003, 0.5217], ["Ga", 0.4999, 0.8332, 0.5219], ["Ga", 0.4997, 0.3318, 0.5222], ["Ga", 0.6672, 0.6668, 0.5221], ["Ga", 0.8331, 0.9995, 0.5217], ["Ga", 0.6671, 0.1677, 0.5222], ["Ga", 0.8343, 0.4994, 0.5227], ["Ga", 0.0002, 0.833, 0.5221], ["Ga", 0.0, 0.3342, 0.522], ["N", 0.0, 0.5, 0.5089], ["N", 0.1667, 0.8333, 0.5089], ["N", 0.0, 0.0, 0.5089], ["N", 0.1667, 0.3333, 0.5089], ["N", 0.3333, 0.6667, 0.5089], ["N", 0.3333, 0.1667, 0.5089], ["N", 0.5, 0.5, 0.5089], ["N", 0.6667, 0.8333, 0.5089], ["N", 0.5, 0.0, 0.5089], ["N", 0.6667, 0.3333, 0.5089], ["N", 0.8333, 0.6667, 0.5089], ["N", 0.8333, 0.1667, 0.5089], ["Ga", 0.0, 0.5, 0.4688], ["Ga", 0.1667, 0.8333, 0.4688], ["Ga", 0.0, 0.0, 0.4688], ["Ga", 0.1667, 0.3333, 0.4688], ["Ga", 0.3333, 0.6667, 0.4688], ["Ga", 0.3333, 0.1667, 0.4688], ["Ga", 0.5, 0.5, 0.4688], ["Ga", 0.6667, 0.8333, 0.4688], ["Ga", 0.5, 0.0, 0.4688], ["Ga", 0.6667, 0.3333, 0.4688], ["Ga", 0.8333, 0.6667, 0.4688], ["Ga", 0.8333, 0.1667, 0.4688], ["N", 0.1667, 0.6667, 0.4556], ["N", 0.3333, 1.0, 0.4556], ["N", 0.1667, 0.1667, 0.4556], ["N", 0.3333, 0.5, 0.4556], ["N", 0.5, 0.8333, 0.4556], ["N", 0.5, 0.3333, 0.4556], ["N", 0.6667, 0.6667, 0.4556], ["N", 0.8333, 1.0, 0.4556], ["N", 0.6667, 0.1667, 0.4556], ["N", 0.8333, 0.5, 0.4556], ["N", 0.0, 0.8333, 0.4556], ["N", 1.0, 0.3333, 0.4556], ["Ga", 0.1667, 0.6667, 0.4155], ["Ga", 0.3333, 1.0, 0.4155], ["Ga", 0.1667, 0.1667, 0.4155], ["Ga", 0.3333, 0.5, 0.4155], ["Ga", 0.5, 0.8333, 0.4155], ["Ga", 0.5, 0.3333, 0.4155], ["Ga", 0.6667, 0.6667, 0.4155], ["Ga", 0.8333, 1.0, 0.4155], ["Ga", 0.6667, 0.1667, 0.4155], ["Ga", 0.8333, 0.5, 0.4155], ["Ga", 0.0, 0.8333, 0.4155], ["Ga", 1.0, 0.3333, 0.4155], ["N", 0.0, 0.5, 0.4024], ["N", 0.1667, 0.8333, 0.4024], ["N", 0.0, 0.0, 0.4024], ["N", 0.1667, 0.3333, 0.4024], ["N", 0.3333, 0.6667, 0.4024], ["N", 0.3333, 0.1667, 0.4024], ["N", 0.5, 0.5, 0.4024], ["N", 0.6667, 0.8333, 0.4024], ["N", 0.5, 0.0, 0.4024], ["N", 0.6667, 0.3333, 0.4024], ["N", 0.8333, 0.6667, 0.4024], ["N", 0.8333, 0.1667, 0.4024], ["Ga", 0.0, 0.5, 0.3623], ["Ga", 0.1667, 0.8333, 0.3623], ["Ga", 0.0, 0.0, 0.3623], ["Ga", 0.1667, 0.3333, 0.3623], ["Ga", 0.3333, 0.6667, 0.3623], ["Ga", 0.3333, 0.1667, 0.3623], ["Ga", 0.5, 0.5, 0.3623], ["Ga", 0.6667, 0.8333, 0.3623], ["Ga", 0.5, 0.0, 0.3623], ["Ga", 0.6667, 0.3333, 0.3623], ["Ga", 0.8333, 0.6667, 0.3623], ["Ga", 0.8333, 0.1667, 0.3623], ["N", 0.1667, 0.6667, 0.3491], ["N", 0.3333, 1.0, 0.3491], ["N", 0.1667, 0.1667, 0.3491], ["N", 0.3333, 0.5, 0.3491], ["N", 0.5, 0.8333, 0.3491], ["N", 0.5, 0.3333, 0.3491], ["N", 0.6667, 0.6667, 0.3491], ["N", 0.8333, 1.0, 0.3491], ["N", 0.6667, 0.1667, 0.3491], ["N", 0.8333, 0.5, 0.3491], ["N", 0.0, 0.8333, 0.3491], ["N", 1.0, 0.3333, 0.3491], ["H", 0.3333, 1.0, 0.3282], ["H", 0.1667, 0.1667, 0.3282], ["H", 0.3333, 0.5, 0.3282], ["H", 0.5, 0.8333, 0.3282], ["H", 0.6667, 0.6667, 0.3282], ["H", 0.6667, 0.1667, 0.3282], ["H", 0.8333, 0.5, 0.3282], ["H", 0.0, 0.8333, 0.3282], ["H", 1.0, 0.3333, 0.3282], ["Ga", 0.0003, 0.5016, 0.0066], ["Ga", 0.168, 0.838, 0.0002], ["Ga", 0.9943, 0.9968, 0.0022], ["Ga", 0.1662, 0.3322, 0.0022], ["Ga", 0.3339, 0.6617, 0.9996], ["Ga", 0.3321, 0.1651, 0.0004], ["Ga", 0.4974, 0.4968, 0.9992], ["Ga", 0.6659, 0.8358, 0.9991], ["Ga", 0.496, 0.9976, 0.999], ["Ga", 0.6646, 0.3369, 0.9979], ["Ga", 0.8358, 0.6662, 0.9969], ["Ga", 0.8308, 0.1657, 0.001], ["N", 0.1692, 0.6686, 0.0127], ["N", 0.3338, 0.0016, 0.0138], ["N", 0.1618, 0.1622, 0.014], ["N", 0.3335, 0.4994, 0.0145], ["N", 0.4989, 0.8309, 0.0128], ["N", 0.5003, 0.333, 0.0135], ["N", 0.6681, 0.6671, 0.0103], ["N", 0.8289, 0.9982, 0.0146], ["N", 0.6646, 0.1694, 0.0117], ["N", 0.8334, 0.5019, 0.013], ["N", 0.9961, 0.8298, 0.0132], ["N", 0.9988, 0.3337, 0.0137], ["Ga", 0.1692, 0.6689, 0.0536], ["Ga", 0.3341, 0.001, 0.0532], ["Ga", 0.1665, 0.1656, 0.0536], ["Ga", 0.3344, 0.5006, 0.0536], ["Ga", 0.5004, 0.8334, 0.0528], ["Ga", 0.5, 0.3333, 0.0529], ["Ga", 0.667, 0.6669, 0.0519], ["Ga", 0.8323, 0.9991, 0.0538], ["Ga", 0.6654, 0.1672, 0.0523], ["Ga", 0.8311, 0.5003, 0.0535], ["Ga", 0.999, 0.8322, 0.053], ["Ga", 0.9999, 0.3319, 0.0541], ["N", 0.0, 0.5, 0.0664], ["N", 0.1667, 0.8333, 0.0664], ["N", 0.0, 0.0, 0.0664], ["N", 0.1667, 0.3333, 0.0664], ["N", 0.3333, 0.6667, 0.0664], ["N", 0.3333, 0.1667, 0.0664], ["N", 0.5, 0.5, 0.0664], ["N", 0.6667, 0.8333, 0.0664], ["N", 0.5, 0.0, 0.0664], ["N", 0.6667, 0.3333, 0.0664], ["N", 0.8333, 0.6667, 0.0664], ["N", 0.8333, 0.1667, 0.0664], ["Ga", 0.0, 0.5, 0.1065], ["Ga", 0.1667, 0.8333, 0.1065], ["Ga", 0.0, 0.0, 0.1065], ["Ga", 0.1667, 0.3333, 0.1065], ["Ga", 0.3333, 0.6667, 0.1065], ["Ga", 0.3333, 0.1667, 0.1065], ["Ga", 0.5, 0.5, 0.1065], ["Ga", 0.6667, 0.8333, 0.1065], ["Ga", 0.5, 0.0, 0.1065], ["Ga", 0.6667, 0.3333, 0.1065], ["Ga", 0.8333, 0.6667, 0.1065], ["Ga", 0.8333, 0.1667, 0.1065], ["N", 0.1667, 0.6667, 0.1196], ["N", 0.3333, 1.0, 0.1196], ["N", 0.1667, 0.1667, 0.1196], ["N", 0.3333, 0.5, 0.1196], ["N", 0.5, 0.8333, 0.1196], ["N", 0.5, 0.3333, 0.1196], ["N", 0.6667, 0.6667, 0.1196], ["N", 0.8333, 1.0, 0.1196], ["N", 0.6667, 0.1667, 0.1196], ["N", 0.8333, 0.5, 0.1196], ["N", 0.0, 0.8333, 0.1196], ["N", 1.0, 0.3333, 0.1196], ["Ga", 0.1667, 0.6667, 0.1598], ["Ga", 0.3333, 1.0, 0.1598], ["Ga", 0.1667, 0.1667, 0.1598], ["Ga", 0.3333, 0.5, 0.1598], ["Ga", 0.5, 0.8333, 0.1598], ["Ga", 0.5, 0.3333, 0.1598], ["Ga", 0.6667, 0.6667, 0.1598], ["Ga", 0.8333, 1.0, 0.1598], ["Ga", 0.6667, 0.1667, 0.1598], ["Ga", 0.8333, 0.5, 0.1598], ["Ga", 0.0, 0.8333, 0.1598], ["Ga", 1.0, 0.3333, 0.1598], ["N", 0.0, 0.5, 0.1729], ["N", 0.1667, 0.8333, 0.1729], ["N", 0.0, 0.0, 0.1729], ["N", 0.1667, 0.3333, 0.1729], ["N", 0.3333, 0.6667, 0.1729], ["N", 0.3333, 0.1667, 0.1729], ["N", 0.5, 0.5, 0.1729], ["N", 0.6667, 0.8333, 0.1729], ["N", 0.5, 0.0, 0.1729], ["N", 0.6667, 0.3333, 0.1729], ["N", 0.8333, 0.6667, 0.1729], ["N", 0.8333, 0.1667, 0.1729], ["Ga", 0.0, 0.5, 0.213], ["Ga", 0.1667, 0.8333, 0.213], ["Ga", 0.0, 0.0, 0.213], ["Ga", 0.1667, 0.3333, 0.213], ["Ga", 0.3333, 0.6667, 0.213], ["Ga", 0.3333, 0.1667, 0.213], ["Ga", 0.5, 0.5, 0.213], ["Ga", 0.6667, 0.8333, 0.213], ["Ga", 0.5, 0.0, 0.213], ["Ga", 0.6667, 0.3333, 0.213], ["Ga", 0.8333, 0.6667, 0.213], ["Ga", 0.8333, 0.1667, 0.213], ["N", 0.1667, 0.6667, 0.2261], ["N", 0.3333, 1.0, 0.2261], ["N", 0.1667, 0.1667, 0.2261], ["N", 0.3333, 0.5, 0.2261], ["N", 0.5, 0.8333, 0.2261], ["N", 0.5, 0.3333, 0.2261], ["N", 0.6667, 0.6667, 0.2261], ["N", 0.8333, 1.0, 0.2261], ["N", 0.6667, 0.1667, 0.2261], ["N", 0.8333, 0.5, 0.2261], ["N", 0.0, 0.8333, 0.2261], ["N", 1.0, 0.3333, 0.2261], ["H", 0.3333, 1.0, 0.247], ["H", 0.1667, 0.1667, 0.247], ["H", 0.3333, 0.5, 0.247], ["H", 0.5, 0.8333, 0.247], ["H", 0.6667, 0.6667, 0.247], ["H", 0.6667, 0.1667, 0.247], ["H", 0.8333, 0.5, 0.247], ["H", 0.0, 0.8333, 0.247], ["H", 1.0, 0.3333, 0.247], ["Si", 0.3246, 0.3272, 0.9537], ["Si", 0.3553, 0.2518, 0.7659], ["O", 0.4993, 0.3866, 0.7787], ["O", 0.6557, 0.8314, 0.613], ["O", 0.8624, 0.6614, 0.9581], ["O", 0.9519, 0.9934, 0.6956], ["O", 0.5969, 0.6601, 0.8741], ["O", 0.6814, 0.4706, 0.7373], ["O", 0.8819, 0.045, 0.9192], ["O", 0.7541, 0.8788, 0.8035], ["Si", 0.3495, 0.0833, 0.8134], ["Sn", 0.7033, 0.3014, 0.8005], ["O", 0.5778, 0.8423, 0.6605], ["Sn", 0.0802, 0.1829, 0.9091], ["O", 0.0048, 0.6558, 0.831], ["O", 0.3482, 0.6597, 0.6128], ["Sn", 0.2691, 0.526, 0.9255], ["O", 0.0648, 0.3697, 0.9186], ["O", 0.519, 0.011, 0.6114], ["O", 0.6043, 0.9683, 0.9111], ["O", 0.6808, 0.2636, 0.7089], ["Si", 0.8021, 0.8079, 0.7802], ["O", 0.0291, 0.7493, 0.9101], ["O", 0.8667, 0.9098, 0.754], ["O", 0.9075, 0.7922, 0.6601], ["O", 0.6404, 0.5802, 0.6488], ["O", 0.7333, 0.2833, 0.762], ["Sn", 0.5102, 0.6562, 0.635], ["O", 0.7699, 0.6571, 0.8424], ["O", 0.9417, 0.9582, 0.9644], ["O", 0.7154, 0.3842, 0.8604], ["Si", 0.9549, 0.7066, 0.6823], ["O", 0.8404, 0.6618, 0.6116], ["O", 0.1194, 0.7541, 0.684], ["O", 0.9199, 0.4744, 0.7269], ["O", 0.0422, 0.5164, 0.6136], ["O", 0.0105, 0.0361, 0.6104], ["Si", 0.4592, 0.6663, 0.8843], ["O", 0.1992, 0.2168, 0.6949], ["O", 0.4572, 0.5095, 0.7375], ["O", 0.2249, 0.8152, 0.8722], ["O", 0.2544, 0.7093, 0.919], ["Sn", 0.3593, 0.1877, 0.7004], ["O", 0.8916, 0.216, 0.7051], ["O", 0.3064, 0.92, 0.8124], ["O", 0.2932, 0.1179, 0.7852], ["O", 0.8482, 0.146, 0.6129], ["Sn", 0.6782, 0.7843, 0.8383], ["O", 0.6771, 0.8777, 0.9602], ["O", 0.4641, 0.4691, 0.9625], ["Si", 0.3033, 0.4637, 0.7511], ["O", 0.8034, 0.259, 0.8288], ["O", 0.1317, 0.3166, 0.613], ["O", 0.2834, 0.3935, 0.8203], ["Si", 0.7455, 0.2555, 0.8597], ["O", 0.8923, 0.7157, 0.7117], ["O", 0.2767, 0.1159, 0.8387], ["O", 0.3471, 0.1581, 0.617], ["O", 0.6142, 0.0993, 0.8659], ["Sn", 0.6491, 0.5051, 0.8748], ["Si", 0.3408, 0.5549, 0.8115], ["Si", 0.8104, 0.6453, 0.6432], ["O", 0.6598, 0.3473, 0.6136], ["O", 0.3482, 0.5291, 0.6575], ["Si", 0.8688, 0.6432, 0.8175], ["O", 0.7136, 0.1514, 0.6619], ["O", 0.3069, 0.5316, 0.883], ["O", 0.5178, 0.178, 0.814], ["Si", 0.6135, 0.9626, 0.8781], ["O", 0.8871, 0.4542, 0.9297], ["O", 0.3205, 0.1874, 0.9637], ["Sn", 0.1805, 0.5058, 0.6368], ["O", 0.2024, 0.4813, 0.7299], ["O", 0.4163, 0.2268, 0.7378], ["O", 0.1885, 0.3385, 0.9653], ["O", 0.2899, 0.3435, 0.9214], ["O", 0.7727, 0.5, 0.8015], ["O", 0.8624, 0.5615, 0.6642], ["O", 0.242, 0.6097, 0.8242], ["Si", 0.076, 0.0972, 0.6762], ["Si", 0.5457, 0.8494, 0.6938], ["O", 0.6329, 0.0048, 0.7061], ["O", 0.6739, 0.6629, 0.7679], ["Sn", 0.206, 0.7553, 0.8344], ["Si", 0.7331, 0.1632, 0.695], ["Si", 0.8329, 0.0114, 0.9505], ["O", 0.4866, 0.2856, 0.6707], ["O", 0.1617, 0.0404, 0.6574], ["Si", 0.2848, 0.8735, 0.6846], ["O", 0.4986, 0.6508, 0.8222], ["O", 0.737, 0.9471, 0.8628], ["Si", 0.9549, 0.4133, 0.9043], ["O", 0.0728, 0.4734, 0.6703], ["O", 0.4613, 0.4736, 0.6105], ["Sn", 0.8155, 0.8394, 0.7169], ["O", 0.1061, 0.2149, 0.8703], ["O", 0.3456, 0.655, 0.962], ["O", 0.4543, 0.3658, 0.8729], ["O", 0.2411, 0.3002, 0.7599], ["Sn", 0.5149, 0.3555, 0.634], ["O", 0.6152, 0.7654, 0.7082], ["O", 0.1352, 0.0455, 0.9188], ["O", 0.909, 0.7692, 0.7958], ["Sn", 0.6601, 0.0086, 0.6336], ["Si", 0.7798, 0.5079, 0.94], ["Sn", 0.4772, 0.8397, 0.9395], ["Si", 0.0014, 0.1632, 0.6231], ["Sn", 0.0367, 0.4135, 0.7077], ["O", 0.4804, 0.6808, 0.9182], ["Si", 0.2488, 0.0049, 0.6345], ["O", 0.8575, 0.1521, 0.9649], ["O", 0.3088, 0.9935, 0.706], ["O", 0.3796, 0.8024, 0.6936], ["Sn", 0.2845, 0.2874, 0.8517], ["O", 0.3293, 0.5577, 0.7782], ["O", 0.4753, 0.9796, 0.9626], ["Si", 0.5824, 0.5084, 0.7554], ["O", 0.4753, 0.8074, 0.8699], ["O", 0.0079, 0.1644, 0.6558], ["O", 0.7068, 0.5319, 0.9136], ["O", 0.1665, 0.8881, 0.6119], ["Si", 0.1414, 0.7131, 0.8972], ["O", 0.3312, 0.9483, 0.6543], ["O", 0.1667, 0.8523, 0.9639], ["O", 0.0478, 0.552, 0.8863], ["Si", 0.7548, 0.3753, 0.7343], ["O", 0.6816, 0.3936, 0.9625], ["O", 0.8555, 0.2843, 0.8849], ["Sn", 0.0415, 0.8728, 0.9398]]}, "definitions": "The barrier for holes is the channel's valence edge less the insulator's, and that for electrons is the insulator's conduction edge less the channel's. By our own rule, the glass's valence edge passes over one filled level for every 20 anions, which in oxides usually puts it 0.2 to 0.7 eV under the highest, and with nitrogen can put it further. Its conduction edge passes over up to as many empty levels that are spread over fewer than ten atoms.", "run_times": ["r²SCAN and HSE06 on the channel's crystal (4 atoms): 11 s on 16 vCPUs (Intel Xeon).", "melt, quench and vibrations of the glass with PET-MAD, 6 runs (114 atoms): 1,793 to 2,736 s each on 4 vCPUs (AMD EPYC).", "r²SCAN relaxation of the glass in the DFT code, 6 runs (114 atoms): 236 to 503 s each on 16 vCPUs (AMD EPYC).", "levels of the glass in the DFT code, once with HSE06 and twice with dielectric-dependent PBE0, 6 runs (114 atoms): 287 to 449 s each on 16 vCPUs (AMD EPYC).", "melt and quench of the insulator on the channel with PET-MAD, 10 runs (297 atoms): 664 to 1,768 s each on 16 vCPUs (AMD EPYC, Intel Xeon).", "r²SCAN relaxation of the stack in the DFT code, 10 runs (387 atoms): 360 to 1,059 s each on 16 vCPUs (AMD EPYC, Intel Xeon)."]}